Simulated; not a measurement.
{"formula": "PdInSn3", "space_group": "C2/m", "property": "orbital make-up of the electronic states", "method": {"name": "r²SCAN, with Löwdin's projections of the states", "program": "our DFT code", "known_error": "In our tests on 61 crystals, our DFT code and VASP agreed within 0.05 eV on a centre and 1 point on a share nine times in ten, but another choice of orbitals often changes a share by 10 to 60% of itself, and typically moves a centre by 0.1 eV, or by 0.3 for an early metal's d and 0.7 for a metal's p."}, "notes": ["Our DFT code projects the states on free atoms' orbitals, made orthogonal by Löwdin's method, and our own script averages over energy, so counts and shares are approximate.", "A shell's centre is the mean energy of the middle 80% of its filled states, over all its element's atoms, and its marks are the means around their 10% and 90% points. Its count includes its share of the bonds, so a formally empty shell has one too.", "Energies are from the Fermi level, and states are counted down to −12 eV, or −17 for In 5s, In 5p, Sn 5s and Sn 5p. A shell may have gaps between its marks, so its centre is a mean and needn't be a level. Weight in a distant band can pull a mark far out, and the centre too.", "Densities of states are of both spins, and are converged to about 5%, except beside narrow peaks and in dips. Those at the Fermi level are averaged over about 0.1 eV, so beside a steep edge they take in its tail.", "The rest of the states lies in shells that aren't named, such as most elements' outer s, or in no orbital, as between the atoms. Most metals' empty p shells aren't projected on, so their neighbours' counts and shares take in part of that weight.", "These states are calculated without spin–orbit coupling, which would split In 5p and Sn 5p.", "The remaining notes are on the crystal's structure and ground state.", "r²SCAN puts grey tin, the reference for Sn, about 0.1 eV per atom too far below white tin, the metal (against the real difference in Mehl et al., arXiv:2010.07168). So a metal's formation energy can be about 0.1 eV too high for each Sn atom, as our fit to measured intermetallics also finds, with a wide scatter. That changes its energy above the hull only where elemental Sn is a competing phase."], "values": {"filled_shells": {"Pd 4d": {"electrons_per_atom": 9.3, "centre_eV": -3.93, "lower_mark_eV": -5.4, "upper_mark_eV": -2.5}, "In 5s": {"electrons_per_atom": 1.3, "centre_eV": -5.28, "lower_mark_eV": -8.9, "upper_mark_eV": -1.4}, "In 5p": {"electrons_per_atom": 1.8, "centre_eV": -3.97, "lower_mark_eV": -9.1, "upper_mark_eV": -0.8}, "Sn 5s": {"electrons_per_atom": 1.6, "centre_eV": -6.9, "lower_mark_eV": -10.0, "upper_mark_eV": -2.0}, "Sn 5p": {"electrons_per_atom": 2.4, "centre_eV": -3.29, "lower_mark_eV": -8.0, "upper_mark_eV": -0.7}}, "states_at_the_fermi_level_per_eV_per_atom": 0.29, "mean_states_per_eV_per_atom_in_ranges_from_the_fermi_level": {"−1.5 to 0 eV": 0.41, "−0.3 to 0 eV": 0.27, "0 to 0.3 eV": 0.4, "0 to 1.5 eV": 0.44}, "shares_at_the_fermi_level_percent": {"Sn 5p": 55, "Sn 5s": 16, "In 5p": 12, "Pd 4d": 9, "In 5s": 5, "the rest": 4}, "states_at_the_fermi_level_per_eV_per_atom_of_its_element": {"Pd 4d": 0.13, "In 5s": 0.076, "In 5p": 0.17, "Sn 5s": 0.078, "Sn 5p": 0.27}}, "structure": {"cell": {"a": 10.745, "b": 8.63, "c": 6.594, "beta": 126.35}, "sites": [["Pd", "4i", 0.2422, 0, 0.371], ["In", "4i", 0.451, 0, 0.2331], ["Sn", "4i", 0.0657, 0, 0.833], ["Sn", "8j", 0.2252, 0.3044, 0.2498]], "relaxed_in": "r²SCAN", "starting_structure": "a calculated one from the Alexandria database"}, "ground_state": {"method": "r²SCAN", "program": "our DFT code", "energy_above_hull_meV_per_atom": 143, "magnetic_order": "none"}, "notes_on_the_results": {"notes": ["Within 1.5 eV of the Fermi level the density of states, per eV and atom and averaged over about 0.1 eV, is highest (0.55) at the lower end of that range. Within 1.5 eV of the Fermi level it is lowest (0.25) at −0.15 eV."]}, "run_times": {"this_property": ["Our DFT code, r²SCAN single point with density of states (10 atoms, 252 k-points, 1,573-point k-mesh for the density of states): 40 s on 16 vCPUs (AMD EPYC)."]}}